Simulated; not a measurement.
{"formula": "Ca2AlNbO6", "space_group": "P2_1/c", "property": "Bader charges", "method": {"name": "r²SCAN, with Bader's analysis of the density", "program": "our DFT code", "known_error": "In our tests on over 100 crystals, our DFT code's and VASP's mean charges of an element differed by 0.01 e in the median, and by about 0.3 e at most, in perchlorates, where our DFT code's match a calculation with all the electrons."}, "notes": ["A Bader charge is not an oxidation state: in a salt it's usually smaller, and in an alloy it also counts how the atoms share the space.", "Our own script averages the atoms' charges, and gives any maximum of the density on a bond between two like atoms of a non-metal or metalloid to those atoms.", "The remaining notes are on the crystal's structure and ground state.", "In a wide-gap oxide of Ti, V, Nb, Ta, Mo or W, the gap in r²SCAN is typically 0 to 15% below the measured edge of absorption, by our tests."], "values": {"mean_charges_e": {"Ca": 1.6, "Al": 2.6, "Nb": 2.85, "O": -1.44}, "mean_basin_volumes_Å3": {"Ca": 11.2, "Al": 3.2, "Nb": 8.6, "O": 12.7}}, "structure": {"cell": {"a": 5.36, "b": 5.425, "c": 9.296, "beta": 125.08}, "sites": [["Ca", "4e", 0.2414, 0.0368, 0.749], ["Al", "2a", 0, 0, 0], ["Nb", "2d", 0.5, 0, 0.5], ["O", "4e", 0.1698, 0.2171, 0.4626], ["O", "4e", 0.2449, 0.7085, 0.462], ["O", "4e", 0.3171, 0.0164, 0.2449]], "relaxed_in": "r²SCAN", "starting_structure": "a calculated one from the Open Quantum Materials Database"}, "ground_state": {"method": "r²SCAN", "program": "our DFT code", "energy_above_hull_meV_per_atom": 0, "magnetic_order": "none"}, "run_times": {"this_property": ["Our DFT code, r²SCAN single point with Bader charges (20 atoms, 200 k-points): 15 s on 16 vCPUs (AMD EPYC)."]}}